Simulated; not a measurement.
{"formula": "MgZn2N2", "space_group": "P-3m1", "property": "point defect", "of": {"defect": "Al on Zn's site"}, "method": {"name": "r²SCAN supercell at one k-point, searched from several starting structures in PBEsol, relaxed in VASP, given its energies by single points in our DFT code, corrected for its size, and set against HSE06's band edges", "program": "VASP 6.6.1 for the supercells' structures, with our DFT code for their energies, our DFT code for the band edges and the permittivity, and pydefect 0.10.1 for the correction", "known_error": "Twenty donors' levels were 0.15 eV from measured ones on average, but the seven deeper than 0.1 eV were 0.4 off and the worst 1.4; formation energies were 0.5 eV off for Schottky and Frenkel pairs, nearly all in halides, and a like calculation of neutral oxygen vacancies was 0.8 eV off. All those tests but the oxygen vacancies' had VASP's energies for the supercells, and not our DFT code's. The cells weren't relaxed again in our DFT code, which would usually change the energies only slightly."}, "notes": ["Charges from +1 to −1 were calculated, in a supercell of 90 atoms whose images lie 9.9 Å apart. There, at one mean-value k-point, away from Γ, VASP relaxed eleven defect structures with PBEsol, and then, with r²SCAN, the best at each charge that the defect held. A relaxation stops, often at its first step in the second functional, once it is predicted to gain under 4 meV more in the first or 8 meV in the second, and that gain is counted. One that runs out of steps may have up to 50 meV left. The size correction (after Kumagai and Oba) uses a static permittivity of 18 to 59 by axis.", "Only the nearest neighbours are listed, so longer bonds may be left out."], "caution": "Some of these results are doubtful; see the notes after them.", "structure": {"cell": {"a": 3.309, "c": 5.73}, "sites": [["Mg", "1a", 0, 0, 0], ["Zn", "2d", "1/3", "2/3", 0.3476], ["N", "2d", "1/3", "2/3", 0.7665]], "relaxed_in": "r²SCAN", "starting_structure": "a calculated one from the Alexandria database"}, "values": {"host_band_gap_eV": 1.45, "stable_charges": [1, 0], "transition_levels": [{"charges": "+1/0", "above_valence_band_eV": 1.45, "below_conduction_band_eV": 0.0, "kind": "shallow donor"}], "formation_energy_with_fermi_level_at_valence_band_top_eV": {"+1": -0.58, "0": 0.87}, "formation_energy_with_fermi_level_in_mid_gap_eV": 0.15, "growth_for_these_energies": {"chemical_potentials_from_elements_at_0_K_eV": {"Al": -3.19, "Zn": 0.0}, "in_equilibrium_with": ["the phases into which the crystal would decompose, in its place", "elemental Zn", "solid Zn₃N₂ from the Materials Project", "solid AlN from the Materials Project"]}}, "ground_state": {"method": "r²SCAN", "program": "our DFT code", "energy_above_hull_meV_per_atom": 30, "magnetic_order": "none"}, "notes_on_the_results": {"notes": ["Aligned by the mean electrostatic potential, HSE06's valence-band top lies 0.64 eV below r²SCAN's, and its conduction-band bottom 0.10 eV above r²SCAN's, whose gap is 0.71 eV with the supercell's settings. Unless it is said below, a deep level stays put while those edges move, so its depth changes by that edge's shift.", "The formation energies and levels are from single points in our DFT code with r²SCAN, at the same k-point, on the structures that VASP relaxed: the perfect cell's and the defect's at charges of +1, 0 and −1. The elements' energies are our DFT code's too, as the chemical potentials are. The structures, the spins, the orbitals that decide which states count and the band masses are VASP's. So are r²SCAN's own gap and band edges above.", "The level (+1/0) is shallow: no deeper state of its electron was found by a search that began in PBEsol, and a hydrogen-like model with a calculated band mass of 0.13 free-electron masses binds it by under 0.01 eV.", "At a charge of +1, it has 4 N at 1.90 to 1.96 Å, where Zn had 4 N at 2.02 to 2.40 Å.", "By these energies the crystal can't form from N₂ at 1000 K and 1 bar (−1.03 eV for N), so, of the growths that its competing phases allow, the one that needs the least of that gas is taken, whether or not it is the best. These energies put the crystal 30 meV per atom above its competing phases of other formulas, so it is taken as level with them, which narrows the chemical potentials' range or fixes them.", "At a charge of −1 the extra electrons spread widely from each of the search's usual starting structures that settled in PBEsol, whose conduction band lies too low. So four distorted starting structures were relaxed again at a k-point where that band lies 1.02 eV higher. The lowest structure that kept those electrons localised was relaxed in r²SCAN at the usual k-point, and kept them there too.", "With the Fermi level at the valence-band top, the formation energy is 3.87 eV at a charge of −1. By these runs that charge is never stable, and in a larger cell the defect may not keep it.", "With the Fermi level less than 0.58 eV above the valence-band top its energy is below zero, so it would form until it had pushed the Fermi level back.", "The remaining notes are on the crystal's structure and ground state.", "At its size, the gap in r²SCAN is typically 20 to 40% too narrow, by our tests, and can be under half the real one."]}, "run_times": {"this_property": ["Our DFT code, r²SCAN single point (5 atoms, 196 k-points): 4 s on 4 vCPUs (AMD EPYC).", "Our DFT code, HSE06 single point (5 atoms, 320 k-points): 12 s on 16 vCPUs (AMD EPYC).", "Our DFT code, r²SCAN single point with band energies (5 atoms, 375 k-points, bands at 4 k-points): 5 s on 4 vCPUs (AMD EPYC).", "Our DFT code, r²SCAN DFPT Γ-point phonons, permittivity and Born charges with their ground state (5 atoms, 847 k-points, further k-points of its own for the field's response): 34 s on 4 vCPUs (Intel Xeon 6975P-C).", "pydefect, finite-size charge corrections, 11 runs: 2 to 3 s each on 4 vCPUs (AMD EPYC), summing to 25 s.", "Our DFT code, r²SCAN single point, 4 runs (90 atoms, 1 k-point): from 33 s (charged cell) to 91 s (spin-polarised) on 4 vCPUs (Intel Xeon), summing to 3.9 min.", "Its runs, timed or not, include those on the perfect crystal, and any on an element, but not those behind its hull of competing phases."]}}